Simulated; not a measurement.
{"formula": "CePtAl4Ge2", "space_group": "R-3m", "property": "surface energy and work function", "of": {"face": "(1 0 -1 1)", "terminations": ["Al, with Ge at 0.30 Å beneath it as cut", "Ce, with Al at 0.69 Å beneath it as cut"]}, "method": {"name": "r²SCAN on a slab", "program": "dft", "known_error": "In our r²SCAN tests on four faces of Fe and Ni, work functions were 0.25 to 1.0 eV too low, and Fe's mean surface energy matched measurement; other magnets' are untested."}, "notes": ["The slab was started in the crystal's magnetic order, and no other was tried at the face.", "Its f electrons can settle in other orbitals than the crystal's, which isn't checked directly. In our tests that moved a metal's surface energy by about 0.1 J/m², and made an oxide's far too high.", "The surface stress is rough: in our test on one face of a metal, it went from 0.8 to 1.9 N/m with the mesh and the thickness.", "The moments are sizes, for each element's outermost atoms, however deep those lie. Each is within a sphere whose radius is about 0.4 of its atom's shortest bond, so a change in that bond at the face changes the value by that alone.", "The cut breaks 6.7 Ce–Ge (3.05 to 3.06 Å), 4.5 Al–Al (2.85 to 2.86 Å), 4.5 Al–Ge (2.59 Å) and 4.5 Pt–Al (2.53 Å) bonds per nm², besides 4.5 Al–Al (2.99 Å) contacts, for the two new faces together.", "The slab's two sides differ, so its energy and stress are their means, and any pair of numbers is in the order of the terminations.", "The slab is bare and stoichiometric. A learned potential (PET-OMat) chose its cut and starting positions, from which r²SCAN relaxed it, with its middle held. A reconstruction may have been missed, and no other thickness was tried.", "The values leave out spin–orbit coupling.", "The remaining notes are on the crystal's structure and ground state.", "r²SCAN leaves the 4f electron of trivalent Ce at the Fermi level, which can make an insulator a metal. A partly filled 4f shell has several states in r²SCAN, and a calculation can end in one that is up to 0.1 eV per atom above the lowest.", "r²SCAN can give a metal moments that are too large, or that the real one lacks, and can choose the wrong order."], "caution": "Some of these results are doubtful; see the notes after them.", "structure": {"cell": {"a": 4.187, "c": 31.951}, "sites": [["Ce", "3a", 0, 0, 0], ["Pt", "3b", 0, 0, 0.5], ["Al", "6c", 0, 0, 0.1904], ["Al", "6c", 0, 0, 0.4211], ["Ge", "6c", 0, 0, 0.2749]], "relaxed_in": "r²SCAN", "starting_structure": "a calculated one from the Open Quantum Materials Database", "slab": {"atoms": 64, "thickness_A": 14.4, "surface_cell": {"a": 8.38, "b": 10.92, "gamma": 101.1}}}, "values": {"mean_surface_energy_J_per_m2": 1.3, "work_function_eV": [4.75, 2.94], "mean_tensile_surface_stress_averaged_over_directions_N_per_m": 0.8, "outer_atoms_move_out_from_slab_middle_A": [{"Al": -0.34}, {"Ce": -0.19}], "moment_within_spheres_of_topmost_atoms_μB": [{"Ce": 0.88}, {"Ce": 1.1}], "their_moment_within_spheres_in_the_crystal_μB": [{"Ce": 1.01}, {"Ce": 1.01}]}, "ground_state": {"method": "r²SCAN", "program": "dft", "energy_above_hull_meV_per_atom": 0, "magnetic_order": "antiferromagnetic", "kind_of_order_is_decided_in_this_method": false}, "notes_on_the_results": {"notes": ["Another cut of this face, which the learned potential puts about as low or lower, wasn't calculated to the end or failed a check.", "The remaining notes are on the crystal's structure and ground state.", "The magnetic order is undecided, since the lowest states are too close to rank with confidence."]}, "run_times": {"this_property": ["The learned potential PET-OMat, first guess at the structure, which DFT may not use (32 atoms): 9 s on 4 vCPUs (AMD EPYC).", "The learned potential PET-OMat, screening and relaxations of candidate slabs, 4 runs: from 42 s (at most 96 atoms, 1 face) to 3.0 min (at most 160 atoms, 4 faces) on 16 vCPUs (AMD EPYC), summing to 7.8 min.", "r²SCAN relaxation in a fixed cell, 3 runs (spin-polarised, cell with vacuum): from 3.7 min (32 atoms, 25 k-points, 4 steps) to 18 min (64 atoms, 20 k-points, 8 steps) on 16 vCPUs (AMD EPYC), summing to 38 min.", "r²SCAN single point, 6 runs (spin-polarised): from 3.4 min (32 atoms, 56 k-points, cell with vacuum) to 22 min (128 atoms, 21 k-points, cell with vacuum) on 16 vCPUs (AMD EPYC), summing to 81 min.", "r²SCAN relaxation in a fixed cell, with its SCF unconverged, 2 runs (64 atoms, 20 k-points, spin-polarised, cell with vacuum): 72 min to 3.1 h each on 16 vCPUs (AMD EPYC).", "r²SCAN relaxation in a fixed cell, out of memory (64 atoms, 20 k-points, spin-polarised, cell with vacuum): 5 s on 32 vCPUs (AMD EPYC).", "Together these used 103 vCPU-hours.", "These runs were for 4 cuts of its faces together."]}}